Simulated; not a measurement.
{"formula": "ScTaFe2", "space_group": "P4/mmm", "property": "Bader charges", "method": {"name": "r²SCAN, with Bader's analysis of the density", "program": "our DFT code", "known_error": "In our tests on over 100 crystals, our DFT code's and VASP's mean charges of an element differed by 0.01 e in the median, and by about 0.3 e at most, in perchlorates, where our DFT code's match a calculation with all the electrons."}, "notes": ["A Bader charge is not an oxidation state: in a salt it's usually smaller, and in an alloy it also counts how the atoms share the space.", "Our own script averages the atoms' charges, and gives any maximum of the density on a bond between two like atoms of a non-metal or metalloid to those atoms.", "Electrons between the atoms, as in an electride, count as an atom's unless the density has a maximum there.", "The values leave out spin–orbit coupling.", "The remaining notes are on the crystal's structure and ground state.", "r²SCAN puts the magnetic metals Cr, Fe and Co too low in energy beside many of their compounds, so one that has been made can seem unstable, most of all where that element is among its competing phases."], "caution": "The crystal's structure or ground state is in some doubt; see the notes after the results.", "structure": {"cell": {"a": 4.339, "c": 3.045}, "sites": [["Sc", "1a", 0, 0, 0], ["Ta", "1c", 0.5, 0.5, 0], ["Fe", "2e", 0, 0.5, 0.5]], "relaxed_in": "r²SCAN", "starting_structure": "a calculated one from the Alexandria database"}, "values": {"mean_charges_e": {"Sc": 1.43, "Ta": 0.7, "Fe": -1.06}, "mean_basin_volumes_Å3": {"Sc": 9.7, "Ta": 15.6, "Fe": 16.0}}, "ground_state": {"method": "r²SCAN", "program": "our DFT code", "energy_above_hull_meV_per_atom": 140, "magnetic_order": "antiferromagnetic"}, "notes_on_the_results": {"notes": ["The remaining notes are on the crystal's structure and ground state.", "Another structure of this formula, one from Alexandria in space group P4/mmm too but with its atoms arranged differently, lies 38 meV per atom below the crystal.", "DFT often gives a metal weak moments that the real one lacks, so this one's may not be real.", "In its magnetic order, a distortion strains the crystal by up to 0.4%, which is averaged out in the structure that is given."]}, "run_times": {"this_property": ["Our DFT code, r²SCAN single point with Bader charges, 2 runs (8 atoms, 1,792 k-points, spin-polarised): 49 s to 6.1 min each on 16 vCPUs."]}}